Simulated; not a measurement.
{"formula": "Ba2DySbO6", "space_group": "Fm-3m", "property": "point defect", "of": {"defect": "Sb vacancy"}, "method": {"name": "r²SCAN supercell at one k-point, searched from several starting structures in PBEsol, corrected for its size, and set against HSE06's band edges", "program": "VASP 6.6.1, with our DFT code for the band edges and the permittivity, our DFT code for the search for higher spins, and pydefect 0.10.1 for the correction", "known_error": "This sort of defect wasn't checked systematically, but donors' levels deeper than 0.1 eV were 0.4 eV from measured ones on average, and anion vacancies' 0.6 eV, and localised holes were up to 0.8 eV too deep; formation energies were 0.5 eV off for Schottky and Frenkel pairs, nearly all in halides, and a like calculation of neutral oxygen vacancies was 0.8 eV off."}, "notes": ["The remaining notes are on the crystal's structure and ground state.", "Dy is calculated as trivalent, with its 4f electrons held in the core, so their moment and levels are left out. Its PAW file is pslibrary's, regenerated with an added f projector that was set by agreement with VASP.", "The gap in r²SCAN is usually too narrow, but the 4f levels that are left out, above all Pr's and Tb's, can really lie inside a wide gap, and make the real one narrower still.", "The ground state's values with spin–orbit coupling are our DFT code's without it, plus the changes that VASP finds in r²SCAN, since our DFT code can't add it with our PAW files that hold 4f electrons in the core."], "caution": "Some of these results are doubtful; see the notes after them.", "values": {"host_band_gap_eV": 5.64, "stable_charges": null, "transition_levels": [{"charges": "+3/+2", "above_valence_band_eV": 1.28, "below_conduction_band_eV": 4.36}, {"charges": "+2/+1", "above_valence_band_eV": null, "below_conduction_band_eV": null}, {"charges": "+1/0", "above_valence_band_eV": null, "below_conduction_band_eV": null}, {"charges": "0/-1", "above_valence_band_eV": null, "below_conduction_band_eV": null}, {"charges": "-1/-4", "above_valence_band_eV": null, "below_conduction_band_eV": null}, {"charges": "-4/-5", "above_valence_band_eV": null, "below_conduction_band_eV": null}], "formation_energy_with_fermi_level_at_valence_band_top_eV": {"+3": 2.74, "+2": 4.03, "+1": null, "0": 7.23, "-1": 8.88, "-2": 11.47, "-4": null, "-5": null}, "formation_energy_with_fermi_level_in_mid_gap_eV": null, "growth_for_these_energies": {"favours_the_defect": "most", "chemical_potentials_from_elements_at_0_K_eV": {"Sb": -5.85}, "in_equilibrium_with": ["O₂ gas at 1000 K and 1 bar", "solid Ba₄DySbO₈ (structure by analogy)", "solid BaDy₂O₄ from the Materials Project"]}, "opposite_growth": {"chemical_potentials_from_elements_at_0_K_eV": {"Sb": 0.0}, "in_equilibrium_with": ["elemental Sb"], "adds_to_formation_energy_eV": 5.85}, "unpaired_electrons": {"+3": 2, "+2": 1, "+1": 2, "0": 1, "-1": 0, "-4": null, "-5": null}}, "structure": {"cell": {"a": 8.434}, "sites": [["Ba", "8c", 0.25, 0.25, 0.25], ["Dy", "4a", 0, 0, 0], ["Sb", "4b", 0.5, 0.5, 0.5], ["O", "24e", 0.2639, 0, 0]], "relaxed_in": "r²SCAN", "starting_structure": "a measured one from the Crystallography Open Database"}, "ground_state": {"method": "r²SCAN", "program": "our DFT code", "energy_above_hull_meV_per_atom": 0, "magnetic_order_without_4f_moments": "none"}, "notes_on_the_results": {"notes": ["Charges from +3 to −5 were calculated, in a supercell of 60 atoms whose images lie 10.3 Å apart. There, at one mean-value k-point, away from Γ, VASP relaxed 67 defect structures with PBEsol, and then, with r²SCAN, the best at each charge that the defect held. A relaxation stops, often at its first step in the second functional, once it is predicted to gain under 4 meV more in the first or 8 meV in the second, and that gain is counted. One that runs out of steps may have up to 50 meV left. The size correction (after Kumagai and Oba) uses a static permittivity of 22.", "Aligned by the mean electrostatic potential, HSE06's valence-band top lies 0.79 eV below r²SCAN's, and its conduction-band bottom 0.27 eV above r²SCAN's, whose gap is 4.58 eV with the supercell's settings. These values leave out spin–orbit coupling, which hardly changes the ground state's gap. The 4f electrons of Dy are held in the core, so any band edge, level or trapping that they would bring is left out. Unless it is said below, a deep level stays put while those edges move, so its depth changes by that edge's shift.", "At the level (−4/−5) the hole is localised on a single O (one with 4 Ba and 1 Dy neighbours). Its energy is taken from the orbital that it empties, in the distorted cell with that orbital filled, since r²SCAN would spread it out, and moves with the valence-band top from r²SCAN to HSE06.", "At a charge of −5, its 6 nearest O (at first 1.99 Å away) move about 0.25 Å outwards. At a charge of −1, one O atom nearby moves 1.7 Å, and then has 2 O at 1.47 Å. At a charge of 0, with one unpaired electron and 65% of the atoms' spin on three O, one O atom nearby moves 1.6 Å, and then has 2 O at 1.44 Å. At a charge of +2, with one unpaired electron and 71% of the atoms' spin on two O, one O atom nearby moves 1.7 Å, and then has 2 O at 1.45 Å, while one other O atom moves 1.0 Å, and 5 atoms have between them formed 3 O–O bonds of 1.39 to 1.45 Å. At a charge of +3, with two unpaired electrons and 77% of the atoms' spin on three O, one O atom nearby moves 1.7 Å, and then has 2 O at 1.42 Å, while one other O atom moves 1.3 Å, and 5 atoms have between them formed 3 O–O bonds of 1.36 to 1.43 Å. At a charge of −4 the defect has the localised hole. 60% of its orbital is on one O, with 20% on one Dy nearby. The O's bond to Dy, of 2.08 Å, lengthens by 0.09 Å, and its 4 bonds to Ba, of 2.69 Å, lengthen by 0.12 Å.", "Where a closed shell's last filled and first empty orbitals lay close in energy and were at least partly localised, our DFT code relaxed it in r²SCAN both without spin and as a triplet. For the charge of +1, where they lay 0.13 eV apart, the triplet was then relaxed in VASP too, and there it lies 0.32 eV lower than the closed shell, and so takes its place. No state with opposed spins and no net moment was sought.", "At a charge of −3 or above, the vacancy's holes can bond the anions around it in many ways. So further starting structures brought those anions together, or moved one towards the empty site. The most promising new structures, if any, were also relaxed in r²SCAN, and count where it finds them clearly lower. A still lower one isn't ruled out. At a charge of −5 the correction for the cell's size is 4.7 eV. It takes the charge as a point, and hasn't been tested here at so high a charge, so what rests on that state is less sure than usual.", "This method gives each carrier all of its band edge's move from r²SCAN to HSE06, or none of it, though a carrier may really take a part. Carriers that several atoms near the defect share are given none, which may leave the calculated state too low at a charge of +3, +2, +1, 0, −2 and −3. So the energy at a charge of +1 or −3 turns on that, and isn't settled. That leaves the list of stable charges and the levels (+2/0) and (0/−1) unsettled.", "The state at a charge of +1 came out unstable beside a stable one with an odd electron, from whose structure it wasn't started. So a lower form or spin of it may have been missed, and its energy and levels aren't settled. By this method a hole also traps itself in the perfect crystal, by 0.37 eV, so no more than the rest of its depth binds it to the defect.", "These numbers aren't settled, and are only for information. The charges that came out stable are +3, +2, 0, −1, −4 and −5. Counted from the valence-band top, the runs put the level (+2/0) at 1.60 eV and the level (0/−1) at 1.65 eV.", "O₂ is taken as no richer than at 1000 K and 1 bar, and all else is at 0 K. With the Fermi level near enough to the conduction-band bottom its energy is below zero, so it would form until it had pushed the Fermi level back.", "The size correction reaches 4.7 eV, so the energy at a charge of −5 is less sure. Its structure at a charge of +1 isn't described here, and may differ by bonds that are broken or made. Each charge's spin was chosen at a k-point that splits degenerate levels, and in PBEsol unless another came close there or a triplet was run as above, so a higher one may be the true one. Only the nearest neighbours are listed, so longer bonds may be left out. HSE06 often makes so wide a gap too narrow, by a few tenths of an eV or, in the widest, by over 2 eV, so levels may lie further from one edge or both than is given, and one just inside the true gap may be missed. The edges' error also passes into the formation energies of charged states, and of those with a shallow or localised carrier.", "Separate calculations, on this crystal or similar ones, suggest that, at a charge of −2, −3, −4 or −5, the vacancy may have a lower structure than this search found, in which an atom of another element has left its own site for the empty one. So the values that this is estimated to change most aren't given, and others may be off by some tenths of an eV. The other values and notes are for the structures that were found, which may persist behind a barrier that wasn't calculated."]}, "run_times": {"this_property": ["Our DFT code, r²SCAN single point (10 atoms, 4×4×4 k-mesh): 7 s on 4 vCPUs (Intel Xeon Platinum 8488C).", "Our DFT code, HSE06 single point with band energies (10 atoms, 4×4×4 k-mesh, bands at 1 k-point): 17 s on 16 vCPUs (Intel Xeon).", "Our DFT code, r²SCAN single point with band energies (10 atoms, 5×5×5 k-mesh, bands at 4 k-points): 6 s on 4 vCPUs (Intel Xeon).", "Our DFT code, r²SCAN DFPT Γ-point phonons, permittivity and Born charges with their ground state (10 atoms, 4×4×4 k-mesh, 4×4×4 k-mesh for the field's response in a reduced basis, 8×8×8 k-mesh for the sum of the electric susceptibility): 5.1 min on 4 vCPUs (Intel Xeon 6975P-C).", "pydefect, finite-size charge corrections, 88 runs: 1 to 5 s each on 4 vCPUs, summing to 3.5 min.", "Our DFT code, r²SCAN relaxation of a supercell's atoms, to compare its spins, 2 runs (59 atoms, 1 k-point): 64 s (4 steps) and 5.1 min (spin-polarised, 7 steps) on 4 vCPUs (Intel Xeon).", "Its runs, timed or not, include those on the perfect crystal, and any on an element, but not those behind its hull of competing phases."]}}